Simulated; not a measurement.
{"formula": "NaGdMgWO6", "space_group": "P2_1", "property": "dielectric response", "method": {"name": "r²SCAN finite displacements for the vibrations and the Born charges, by forces and Berry phases, and HSE06 perturbation theory for the electronic permittivity, at 0 K, in its magnetic order", "program": "dft", "known_error": "In our tests of this method on magnetic insulators in which HSE06 gave a value, most of them with a U, the electronic permittivity was typically 5% from the measured one (12 crystals, whose mean errors reached 10%), and the static one typically 7% (15, many measured at room temperature, whose mean errors reached 21%)."}, "notes": ["Perturbation theory here doesn't take r²SCAN with spin, so the electronic permittivity is HSE06's, on the same structure.", "The indices and the reflectance, at normal incidence, hold well below the gap and above the vibrations, and the polarisability is by Clausius and Mossotti's relation. A single permittivity is a mean over directions, and the single index and the reflectance follow from the mean electronic permittivity. The principal indices are listed lowest first, and the birefringence is their spread.", "Tensors have x along a and y in the plane of a and b, and a Born tensor is that of the atom at its site's listed position, with a row for each direction of the field. An element's sites are numbered in the structure's order.", "The listed frequencies are harmonic, at Γ and transverse, with each degenerate set given once. Stability away from Γ wasn't calculated.", "The static permittivity is for a cell that keeps its shape, so it leaves out any part from a piezoelectric strain.", "The values leave out spin–orbit coupling.", "The remaining notes are on the crystal's structure and ground state.", "In a wide-gap oxide of Ti, V, Nb, Ta, Mo or W, the gap in r²SCAN is typically 0 to 15% below the measured edge of absorption, by our tests.", "r²SCAN can choose the wrong magnetic order, or give one to a crystal that really has none."], "structure": {"cell": {"a": 5.378, "b": 5.506, "c": 7.813, "beta": 90.31}, "sites": [["Na", "2a", 0.2467, 0, 0.001], ["Gd", "2a", 0.2618, 0.0876, 0.5005], ["Mg", "2a", 0.2504, 0.5377, 0.7537], ["W", "2a", 0.2409, 0.5318, 0.2348], ["O", "2a", 0.0465, 0.217, 0.7784], ["O", "2a", 0.0699, 0.2359, 0.2174], ["O", "2a", 0.1552, 0.5037, 0.4949], ["O", "2a", 0.3272, 0.5586, 0.011], ["O", "2a", 0.4466, 0.8073, 0.3087], ["O", "2a", 0.4699, 0.8311, 0.6914]], "relaxed_in": "r²SCAN", "starting_structure": "a calculated one from the Open Quantum Materials Database"}, "values": {"static_permittivity": 16.3, "electronic_permittivity": 3.82, "ionic_permittivity": 12.5, "refractive_index": 1.96, "principal_refractive_indices": [1.916, 1.972, 1.976], "birefringence": 0.06, "reflectance_below_the_gap": 0.104, "electronic_polarisability_Å3_per_formula_unit": 13.4, "static_permittivity_tensor": [[16.9, 0, -0.3], [0, 18.4, 0], [-0.3, 0, 13.7]], "electronic_permittivity_tensor": [[3.89, 0, 0.01], [0, 3.91, 0], [0.01, 0, 3.67]], "born_charges_e": [{"site": "Na", "mean": 1.15, "tensor": [[1.08, -0.01, 0.1], [-0.04, 1.09, 0.01], [-0.05, -0.1, 1.28]]}, {"site": "Gd", "mean": 3.81, "tensor": [[4.23, -0.33, 0.08], [-0.23, 4.06, -0.38], [-0.07, -0.29, 3.14]]}, {"site": "Mg", "mean": 2.65, "tensor": [[2.61, 0.24, -0.29], [-0.24, 2.7, 0.02], [0.25, 0.08, 2.66]]}, {"site": "W", "mean": 6.26, "tensor": [[6.38, 0.18, -0.04], [0.22, 6.45, -0.09], [0, -0.01, 5.94]]}, {"site": "O1", "mean": -2.16, "tensor": [[-2.99, -0.94, 0.22], [-1.07, -2.04, -0.1], [-0.06, -0.15, -1.46]]}, {"site": "O2", "mean": -2.21, "tensor": [[-1.9, -0.88, -0.11], [-0.95, -3.17, 0.12], [-0.34, -0.13, -1.56]]}, {"site": "O3", "mean": -2.43, "tensor": [[-2.54, 0.28, 0.57], [0.39, -2.21, 0.18], [0.39, 0.17, -2.55]]}, {"site": "O4", "mean": -2.15, "tensor": [[-1.35, -0.1, 0.51], [-0.03, -1.22, 0.21], [0.66, 0.24, -3.88]]}, {"site": "O5", "mean": -2.47, "tensor": [[-2.48, -0.72, -0.5], [-0.71, -3.2, -0.82], [-0.35, -0.5, -1.75]]}, {"site": "O6", "mean": -2.44, "tensor": [[-3.04, -0.53, -0.54], [-0.44, -2.45, -0.28], [-0.44, -0.09, -1.83]]}], "infrared_active_frequencies_cm-1": [89, 97, 114, 125, 132, 135, 137, 148, 154, 161, 165, 165, 174, 190, 196, 206, 221, 234, 242, 267, 272, 277, 283, 284, 300, 305, 307, 319, 320, 328, 336, 347, 353, 354, 371, 376, 394, 413, 418, 431, 464, 468, 481, 494, 504, 519, 554, 555, 563, 616, 622, 677, 685, 755, 793, 855, 865], "permittivity_that_each_adds": [0.02, 0.04, 0.01, 0.01, 0.38, 0.4, 0.88, 0.22, 0.08, 0.46, 0.15, 0.41, 0.19, 0.13, 0.15, 0.01, 0.2, 0.06, 0.05, 0.68, 0.51, 0.14, 0.29, 0.94, 1.0, 0.02, 0.28, 0.0, 0.7, 0.0, 0.3, 1.08, 0.13, 0.72, 0.19, 0.5, 0.03, 0.04, 0.05, 0.12, 0.01, 0.02, 0.07, 0.0, 0.0, 0.01, 0.06, 0.01, 0.14, 0.2, 0.05, 0.19, 0.03, 0.0, 0.11, 0.06, 0.0], "other_optical_frequencies_cm-1": [], "highest_polar_longitudinal_frequency_cm-1": 900}, "ground_state": {"method": "r²SCAN", "program": "dft", "energy_above_hull_meV_per_atom": 0, "magnetic_order": "antiferromagnetic"}, "notes_on_the_results": {"notes": ["Of the 12.5 that the ions add to the mean permittivity, 1.08 comes from the vibration at 347 cm⁻¹ (kinetic energy 58% O and 30% Mg). The lowest vibration that adds 0.1 or more is at 132 cm⁻¹ (58% Gd, 19% W, 12% Na and 10% O), and adds 0.38. The polar vibrations' mean frequency, weighted by what each adds and taken over inverse squares, is 226 cm⁻¹.", "The lowest optical vibration's kinetic energy is 54% W, 26% Gd and 11% O, and the highest one's 99% O.", "For comparison, the crystal was relaxed again and calculated wholly in PBEsol, with a U of 6.2 eV on W. Its volume there is 0.2% smaller. Its gap on the k-mesh is then 3.55 eV. That gives a mean electronic permittivity of 4.32 and a static one of 17.1, with the lowest vibration at 88 cm⁻¹. That relaxation, and any run in PBEsol with phonons or Berry phases, count in this record's times, but not in its values."]}, "run_times": {"this_property": ["r²SCAN finite-difference Γ-point phonons with their ground state (20 atoms, 36 k-points, spin-polarised): 12 min on 16 vCPUs (AMD EPYC).", "r²SCAN single point with Berry-phase polarisation, 61 runs (20 atoms, 60 k-points, spin-polarised): 12 to 23 s each on 16 vCPUs (AMD EPYC), summing to 17 min.", "HSE06 single point (20 atoms, 12 k-points, spin-polarised): 32 s on 16 vCPUs (AMD EPYC).", "HSE06 DFPT permittivity and Born charges with their ground state (20 atoms, 12 k-points, further k-points of its own for the field's response, spin-polarised): 8.6 min on 16 vCPUs (AMD EPYC).", "PBEsol+U single point (20 atoms, 36 k-points, spin-polarised): 21 s on 4 vCPUs (AMD EPYC).", "PBEsol+U single point (20 atoms, 168 k-points, spin-polarised): 28 s on 16 vCPUs (AMD EPYC).", "PBEsol+U relaxation (20 atoms, 36 k-points, spin-polarised, 6 steps): 26 s on 16 vCPUs (AMD EPYC).", "PBEsol+U single point with band energies, 3 runs (20 atoms, 168 k-points, spin-polarised): from 31 s (bands at 15 k-points) to 57 s (bands at 153 k-points) on 16 vCPUs (AMD EPYC), summing to 2.0 min.", "PBEsol+U DFPT Γ-point phonons, permittivity and Born charges with their ground state (20 atoms, 36 k-points, further k-points of its own for the field's response, spin-polarised): 2.5 min on 16 vCPUs (AMD EPYC).", "Together these used 12 vCPU-hours."]}}